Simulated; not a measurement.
{"material": "Fe(110) on TiSi-ended Ti₅Si₃(0001) (Mn₅Si₃ structure)", "family": "metal films on ceramics with which they would react", "design": {"metal": "Fe(110)", "substrate": "Ti5Si3(0001):TiSi"}, "interface": "Fe(110) on TiSi-ended Ti₅Si₃(0001) (Mn₅Si₃ structure)", "metal_structure": "bcc", "model": "A clean film on a clean face, at 0 K. It is strained to a common cell with at least six of its atoms to a layer, and never to a smaller one or a multiple of that, even where the two lattices match, so it usually meets the face at many different sites. The work of adhesion is the work to part them, or twice the metal's surface energy if that is less. The contact angle follows from it by the Young–Dupré equation.", "method": "r²SCAN+rVV10 with PAW at 450 eV, in the DFT code. The learned potential PET-MAD searched for the face's reconstruction and the film's placing, and DFT relaxed the lowest that it found, with the ceramic's lower half held and the film's outer layers rigid. There is no dipole correction. Each material's crystal and surface energy, and an insulator's band edges, were calculated once beforehand, and aren't among this design's timed runs.", "check_against_measurements": {"summary": "This method failed its check. On 45 pairs that would react, changes in the work of adhesion were 1.3 J/m² from those of liquid drops, mostly read at second hand, where 0.45 was allowed and predicting none gives 0.94. Under half of the large changes had the right sign. The drops' works were divided by 0.78, for temperature. A real drop lies on the products of its reaction, while this film lies on the unreacted crystal. The angle was not scored, and the height and any barrier are unchecked.", "properties": {}}, "warnings": ["This face's ending names its highest atoms, or an ionic crystal's highest cation, which needn't make up its whole outer plane.", "PET-MAD has no spin and distorts iron films, so this placing is little better than random. A defect left in the film can lower the work by about 0.25 J/m².", "The pair was screened for reactions by a potential with no spin, which can miss this metal's."], "caution": "Some of these results are doubtful; see the notes after them.", "work_of_adhesion_J_per_m2": 3.85, "work_to_part_J_per_m2": 3.85, "work_to_part_before_sides_relax_J_per_m2": 4.48, "work_to_part_by_PET_MAD_J_per_m2": 5.09, "given_back_as_sides_relax_J_per_m2": {"film": 0.49, "ceramic": 0.14}, "contact_angle_degrees": 69, "metal_surface_energy_J_per_m2": 2.84, "ceramic_surface_energy_mean_of_both_faces_J_per_m2": 2.35, "first_layer_above_highest_ceramic_atom_angstrom": 1.79, "first_layer_to_nearest_ceramic_atom": {"Fe–Ti": {"least_angstrom": 2.48, "mean_angstrom": 2.61, "film_atoms": 16, "film_atoms_near_the_least": 16, "near_means_within_angstrom": 0.35}, "Fe–Si": {"least_angstrom": 2.3, "mean_angstrom": 2.46, "film_atoms": 16, "film_atoms_near_the_least": 14, "near_means_within_angstrom": 0.35}}, "in_the_top_angstrom_of_a_cell_of_the_bare_face": "3 Si and 3 Ti", "area_angstrom2": 95.7, "film_principal_strains": [0.0467, -0.0087], "angle_as_laid_between_film_shortest_in_plane_bond_and_face_shortest_repeat_degrees": 8.9, "k_mesh": [4, 2, 1], "crystals": ["Ti₅Si₃ is indexed in P63/mcm, with a = 7.432 Å, c = 5.100 Å, as DFT relaxed it. It started from the Crystallography Open Database's entry 1541130, which PET-MAD relaxed first."], "structure_relaxed_by_PET_MAD": {"cell_angstrom": [[-3.716, -6.436, 0.0], [11.148, -6.436, 0.0], [0.0, 0.0, 27.103]], "elements": ["Ti", "Ti", "Ti", "Ti", "Ti", "Ti", "Si", "Si", "Si", "Si", "Si", "Si", "Ti", "Ti", "Ti", "Ti", "Ti", "Ti", "Ti", "Ti", "Ti", "Ti", "Si", "Si", "Si", "Si", "Si", "Si", "Ti", "Ti", "Ti", "Ti", "Ti", "Ti", "Ti", "Ti", "Ti", "Ti", "Si", "Si", "Si", "Si", "Si", "Si", "Ti", "Ti", "Ti", "Ti", "Ti", "Ti", "Ti", "Ti", "Ti", "Ti", "Si", "Si", "Si", "Si", "Si", "Si", "Ti", "Ti", "Ti", "Ti", "Fe", "Fe", "Fe", "Fe", "Fe", "Fe", "Fe", "Fe", "Fe", "Fe", "Fe", "Fe", "Fe", "Fe", "Fe", "Fe", "Fe", "Fe", "Fe", "Fe", "Fe", "Fe", "Fe", "Fe", "Fe", "Fe", "Fe", "Fe", "Fe", "Fe", "Fe", "Fe", "Fe", "Fe", "Fe", "Fe", "Fe", "Fe", "Fe", "Fe", "Fe", "Fe", "Fe", "Fe", "Fe", "Fe", "Fe", "Fe", "Fe", "Fe", "Fe", "Fe", "Fe", "Fe", "Fe", "Fe", "Fe", "Fe", "Fe", "Fe", "Fe", "Fe", "Fe", "Fe"], "positions_angstrom": [[5.513, -6.51, 14.26], [-1.946, -6.559, 14.267], [6.491, -11.378, 14.306], [2.732, -4.971, 14.189], [-0.838, -1.438, 14.375], [2.95, -7.82, 14.214], [8.102, -6.344, 14.404], [0.685, -6.385, 14.358], [5.361, -9.008, 14.46], [1.545, -2.659, 14.269], [-2.311, -4.043, 14.561], [5.027, -4.107, 14.543], [7.55, -8.627, 13.342], [0.127, -8.655, 13.351], [7.326, -4.178, 13.403], [-0.12, -4.269, 13.288], [9.288, -6.429, 11.896], [1.834, -6.429, 11.836], [4.674, -8.047, 11.869], [0.923, -1.612, 11.856], [-2.787, -4.83, 11.891], [4.644, -4.834, 11.884], [6.67, -6.423, 11.91], [-0.787, -6.454, 11.892], [5.965, -10.326, 11.933], [2.236, -3.886, 11.868], [-1.46, -2.515, 11.856], [2.27, -8.956, 11.836], [7.446, -4.289, 10.63], [-0.012, -4.294, 10.606], [7.425, -8.582, 10.624], [3.717, -2.144, 10.612], [5.573, -6.436, 9.332], [-1.859, -6.436, 9.332], [6.503, -11.264, 9.332], [2.787, -4.828, 9.332], [-0.929, -1.608, 9.332], [2.787, -8.044, 9.332], [8.233, -6.436, 9.332], [0.801, -6.436, 9.332], [5.173, -8.96, 9.332], [1.457, -2.524, 9.332], [-2.259, -3.912, 9.332], [5.173, -3.912, 9.332], [7.432, -8.581, 8.001], [-0.0, -8.581, 8.001], [7.432, -4.291, 8.001], [0.001, -4.291, 8.001], [9.273, -6.436, 6.938], [1.842, -6.436, 6.938], [4.653, -8.059, 6.937], [0.937, -1.623, 6.937], [-2.778, -4.812, 6.937], [4.653, -4.812, 6.937], [6.639, -6.436, 6.653], [-0.793, -6.436, 6.653], [5.971, -10.341, 6.653], [2.255, -3.905, 6.653], [-1.462, -2.532, 6.656], [2.254, -8.968, 6.656], [3.715, -10.726, 5.5], [-0.001, -4.29, 5.5], [7.432, -8.581, 5.5], [0.0, -8.581, 5.5], [4.954, -10.522, 16.176], [7.797, -12.313, 16.183], [8.521, -14.682, 16.279], [-0.239, -7.539, 16.124], [1.962, -8.994, 15.978], [2.801, -11.439, 16.075], [5.476, -13.002, 16.367], [6.116, -15.546, 16.262], [8.401, -17.208, 15.895], [-0.435, -9.813, 15.93], [0.41, -12.118, 16.163], [3.147, -13.997, 16.011], [3.614, -16.231, 16.119], [10.158, -11.64, 15.989], [-1.737, -12.997, 16.249], [4.39, -8.062, 16.293], [5.916, -9.021, 17.756], [6.451, -11.277, 17.743], [9.335, -13.091, 17.717], [0.382, -5.89, 17.781], [1.167, -8.052, 17.918], [3.413, -9.706, 17.745], [4.15, -11.96, 17.865], [6.961, -13.912, 17.763], [7.65, -16.151, 17.892], [-1.146, -8.838, 17.938], [1.212, -10.609, 17.662], [1.924, -12.909, 17.716], [4.566, -14.745, 17.774], [5.105, -17.105, 17.708], [-1.178, -11.259, 17.667], [-0.352, -13.454, 17.969], [5.081, -10.568, 19.584], [6.707, -12.579, 19.584], [8.332, -14.59, 19.584], [-0.493, -7.35, 19.584], [1.133, -9.361, 19.584], [2.759, -11.372, 19.584], [4.384, -13.384, 19.584], [6.01, -15.395, 19.584], [7.636, -17.406, 19.584], [-1.189, -10.166, 19.584], [0.436, -12.177, 19.584], [2.062, -14.188, 19.584], [3.688, -16.199, 19.584], [9.029, -11.775, 19.584], [-1.886, -12.981, 19.584], [3.455, -8.556, 19.584], [5.43, -9.16, 21.603], [7.055, -11.171, 21.603], [8.681, -13.182, 21.603], [-0.144, -5.942, 21.603], [1.481, -7.953, 21.603], [3.107, -9.964, 21.603], [4.733, -11.976, 21.603], [6.358, -13.987, 21.603], [7.984, -15.998, 21.603], [-0.841, -8.758, 21.603], [0.785, -10.769, 21.603], [2.41, -12.78, 21.603], [4.036, -14.792, 21.603], [5.662, -16.803, 21.603], [-1.538, -11.573, 21.603], [0.088, -13.585, 21.603]]}, "structure_relaxed_by_DFT": {"cell_angstrom": [[-3.716, -6.436, 0.0], [11.148, -6.436, 0.0], [0.0, 0.0, 27.103]], "elements": ["Ti", "Ti", "Ti", "Ti", "Ti", "Ti", "Si", "Si", "Si", "Si", "Si", "Si", "Ti", "Ti", "Ti", "Ti", "Ti", "Ti", "Ti", "Ti", "Ti", "Ti", "Si", "Si", "Si", "Si", "Si", "Si", "Ti", "Ti", "Ti", "Ti", "Ti", "Ti", "Ti", "Ti", "Ti", "Ti", "Si", "Si", "Si", "Si", "Si", "Si", "Ti", "Ti", "Ti", "Ti", "Ti", "Ti", "Ti", "Ti", "Ti", "Ti", "Si", "Si", "Si", "Si", "Si", "Si", "Ti", "Ti", "Ti", "Ti", "Fe", "Fe", "Fe", "Fe", "Fe", "Fe", "Fe", "Fe", "Fe", "Fe", "Fe", "Fe", "Fe", "Fe", "Fe", "Fe", "Fe", "Fe", "Fe", "Fe", "Fe", "Fe", "Fe", "Fe", "Fe", "Fe", "Fe", "Fe", "Fe", "Fe", "Fe", "Fe", "Fe", "Fe", "Fe", "Fe", "Fe", "Fe", "Fe", "Fe", "Fe", "Fe", "Fe", "Fe", "Fe", "Fe", "Fe", "Fe", "Fe", "Fe", "Fe", "Fe", "Fe", "Fe", "Fe", "Fe", "Fe", "Fe", "Fe", "Fe", "Fe", "Fe", "Fe", "Fe"], "positions_angstrom": [[5.427, -6.547, 14.186], [-2.013, -6.55, 14.192], [6.481, -11.436, 14.198], [2.752, -5.009, 14.18], [-0.904, -1.562, 14.318], [2.822, -7.96, 14.276], [8.044, -6.349, 14.421], [0.614, -6.371, 14.443], [5.328, -9.083, 14.426], [1.609, -2.639, 14.434], [-2.338, -4.042, 14.493], [5.082, -4.07, 14.467], [7.505, -8.608, 13.307], [0.074, -8.617, 13.294], [7.362, -4.235, 13.303], [-0.063, -4.253, 13.292], [9.298, -6.44, 11.857], [1.85, -6.439, 11.854], [4.64, -8.044, 11.85], [0.927, -1.616, 11.861], [-2.79, -4.828, 11.867], [4.642, -4.831, 11.863], [6.66, -6.44, 11.89], [-0.783, -6.442, 11.89], [5.957, -10.326, 11.892], [2.241, -3.894, 11.88], [-1.465, -2.535, 11.852], [2.25, -8.974, 11.84], [7.436, -4.297, 10.619], [-0.002, -4.297, 10.619], [7.426, -8.582, 10.62], [3.709, -2.145, 10.617], [5.573, -6.436, 9.332], [-1.859, -6.436, 9.332], [6.503, -11.264, 9.332], [2.787, -4.828, 9.332], [-0.929, -1.608, 9.332], [2.787, -8.044, 9.332], [8.233, -6.436, 9.332], [0.801, -6.436, 9.332], [5.173, -8.96, 9.332], [1.457, -2.524, 9.332], [-2.259, -3.912, 9.332], [5.173, -3.912, 9.332], [7.432, -8.581, 8.001], [-0.0, -8.581, 8.001], [7.432, -4.291, 8.001], [0.001, -4.291, 8.001], [9.273, -6.436, 6.938], [1.842, -6.436, 6.938], [4.653, -8.059, 6.937], [0.937, -1.623, 6.937], [-2.778, -4.812, 6.937], [4.653, -4.812, 6.937], [6.639, -6.436, 6.653], [-0.793, -6.436, 6.653], [5.971, -10.341, 6.653], [2.255, -3.905, 6.653], [-1.462, -2.532, 6.656], [2.254, -8.968, 6.656], [3.715, -10.726, 5.5], [-0.001, -4.29, 5.5], [7.432, -8.581, 5.5], [0.0, -8.581, 5.5], [4.887, -10.777, 16.217], [7.749, -12.315, 16.249], [8.133, -14.738, 16.454], [-0.621, -7.582, 16.223], [2.113, -9.212, 16.29], [2.653, -11.619, 16.246], [5.471, -13.214, 16.379], [5.848, -15.662, 16.387], [8.609, -17.226, 16.133], [-0.26, -9.934, 16.182], [0.311, -12.321, 16.311], [3.06, -14.026, 16.144], [3.456, -16.367, 16.251], [10.099, -11.626, 16.188], [-1.941, -13.208, 16.438], [4.376, -8.306, 16.374], [5.411, -9.307, 18.309], [6.75, -11.426, 18.297], [8.669, -13.291, 18.328], [-0.168, -6.082, 18.298], [1.184, -8.22, 18.334], [3.09, -10.117, 18.3], [4.436, -12.236, 18.314], [6.354, -14.142, 18.357], [7.707, -16.298, 18.304], [-1.127, -9.014, 18.299], [0.753, -10.898, 18.306], [2.125, -13.048, 18.282], [4.006, -14.922, 18.28], [5.368, -17.071, 18.309], [-1.565, -11.674, 18.299], [-0.218, -13.827, 18.354], [4.925, -10.769, 20.325], [6.551, -12.78, 20.325], [8.176, -14.792, 20.325], [-0.649, -7.551, 20.325], [0.977, -9.562, 20.325], [2.603, -11.574, 20.325], [4.228, -13.585, 20.325], [5.854, -15.596, 20.325], [7.48, -17.607, 20.325], [-1.346, -10.367, 20.325], [0.28, -12.378, 20.325], [1.906, -14.389, 20.325], [3.532, -16.401, 20.325], [8.873, -11.976, 20.325], [-2.042, -13.182, 20.325], [3.299, -8.758, 20.325], [5.273, -9.361, 22.343], [6.899, -11.372, 22.343], [8.525, -13.384, 22.343], [-0.3, -6.143, 22.343], [1.325, -8.154, 22.343], [2.951, -10.166, 22.343], [4.577, -12.177, 22.343], [6.202, -14.188, 22.343], [7.828, -16.2, 22.343], [-0.997, -8.959, 22.343], [0.629, -10.97, 22.343], [2.254, -12.981, 22.343], [3.88, -14.993, 22.343], [5.506, -17.004, 22.343], [-1.694, -11.775, 22.343], [-0.068, -13.786, 22.343]]}, "notes_on_the_results": {"warnings": ["The first layer's atoms have moved sideways against one another by 0.6 Å in rms, so that layer has turned or rearranged under the rest of the film, and the results are for that structure. In PET-MAD this placing takes 5.09 J/m² to part, against a median of 4.85 for all 16.", "Some of the ceramic's atoms have moments in the joined cell, so its bare slab was relaxed with spin too, from those moments. That lowered it by 0.22 J/m², with moments that ended at up to 1.02 μB. The work to part allows for this, though only roughly, since the two cells' moments needn't be arranged alike. The ceramic's surface energy doesn't.", "Relaxed from where they part, the two sides would give 4.24 J/m². The work to part is less, since a side lies lower when it's relaxed as it was first made.", "By PET-MAD's energies of known phases, these two would react, by 0.38 eV an atom. This is their contact before any new phase has grown."]}, "run_times": ["search of a film's placings with PET-MAD (128 atoms): 155 s on 16 vCPUs (AMD EPYC).", "r²SCAN+rVV10 relaxation of a slab (128 atoms): 1,977 s on 60 vCPUs (Intel Xeon).", "r²SCAN+rVV10 relaxation of a slab, 5 runs (64 atoms): 71 to 663 s each on 16 vCPUs (AMD EPYC, Intel Xeon)."]}